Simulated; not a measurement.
{"formula": "Fe(SeO3)F", "space_group": "P2_1/c", "property": "electronic permittivity and Born charges", "method": {"name": "HSE06 perturbation theory, with the ions held, on the structure from r²SCAN+U (U = 2.5 eV on Fe), in its magnetic order", "program": "dft", "known_error": "In our tests of HSE06 on 15 magnetic insulators, beside four in which it gave no value or didn't finish, the electronic permittivity was typically 6% from the measured one, and no crystal's mean error was much over 10%, except in two compounds of Eu, whose values were 20 and 51% too high."}, "notes": ["The indices and the reflectance, at normal incidence, hold well below the gap and above the vibrations, and the polarisability is by Clausius and Mossotti's relation. A single permittivity is a mean over directions, and the single index and the reflectance follow from the mean electronic permittivity. The principal indices are listed lowest first, and the birefringence is their spread.", "Tensors have x along a and y in the plane of a and b, and a Born tensor is that of the atom at its site's listed position, with a row for each direction of the field. An element's sites are numbered in the structure's order.", "The structure's stability wasn't tested in HSE06.", "The remaining notes are on the crystal's structure and ground state.", "In our tests on oxides, the gap in r²SCAN with a U missed measured ones by 0.5 eV on average, and was about as often too wide as too narrow.", "r²SCAN+U can choose the wrong magnetic order, or give one to a crystal that really has none."], "structure": {"cell": {"a": 5.009, "b": 5.191, "c": 12.386, "beta": 105.5}, "sites": [["Fe", "4e", 0.1179, 0.2456, 0.0727], ["Se", "4e", 0.3184, 0.1437, 0.335], ["O", "4e", 0.0897, 0.0774, 0.21], ["O", "4e", 0.1127, 0.0612, 0.4243], ["O", "4e", 0.4823, 0.1255, 0.6522], ["F", "4e", 0.2371, 0.5644, 0.5075]], "relaxed_in": "r²SCAN+U (U = 2.5 eV on Fe)", "starting_structure": "a measured one from the Crystallography Open Database"}, "values": {"electronic_permittivity": 3.76, "refractive_index": 1.94, "principal_refractive_indices": [1.832, 1.944, 2.036], "birefringence": 0.204, "reflectance_below_the_gap": 0.102, "electronic_polarisability_Å3_per_formula_unit": 8.87, "electronic_permittivity_tensor": [[3.81, 0, -0.11], [0, 3.35, 0], [-0.11, 0, 4.11]], "born_charges_e": [{"site": "Fe", "mean": 4.01, "tensor": [[3.69, 0.05, 0.37], [0.6, 3.8, -0.02], [-0.14, -0.19, 4.53]]}, {"site": "Se", "mean": 3.33, "tensor": [[3.73, -0.95, -0.65], [-0.71, 2.44, -0.81], [-0.11, -0.46, 3.82]]}, {"site": "O1", "mean": -1.82, "tensor": [[-1.16, -0.24, -0.09], [-0.09, -1.08, 0.85], [-0.39, 0.1, -3.23]]}, {"site": "O2", "mean": -2.18, "tensor": [[-2.53, -0.94, 1.12], [-0.29, -1.53, -0.17], [1.34, 0.16, -2.49]]}, {"site": "O3", "mean": -1.92, "tensor": [[-2.56, 1.84, -0.49], [1.1, -1.94, 0.24], [-0.47, 0.4, -1.27]]}, {"site": "F", "mean": -1.41, "tensor": [[-1.16, 0.09, -0.27], [0.09, -1.69, 0.42], [-0.23, 0.53, -1.36]]}]}, "ground_state": {"method": "r²SCAN+U", "program": "dft", "energy_above_hull_meV_per_atom": 0, "magnetic_order": "antiferromagnetic"}, "run_times": {"this_property": ["HSE06 single point (48 atoms, 8 k-points, spin-polarised): 78 s on 16 vCPUs (AMD EPYC).", "HSE06 DFPT permittivity and Born charges with their ground state (48 atoms, 8 k-points, spin-polarised): 41 min on 32 vCPUs (AMD EPYC).", "Together these used 22 vCPU-hours."]}}